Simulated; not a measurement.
{"formula": "LaPt2SnSi", "space_group": "P4/nmm", "property": "shifts of the vibrations at Γ with pressure", "method": {"name": "harmonic modes at Γ, from force constants by perturbation theory in r²SCAN, in cells with 2% less and more volume, with the shape and atoms relaxed", "program": "The DFT code, with our own scripts for the modes and their slopes", "known_error": "In our only test on a metal, Sb, the slope was nearly twice the measured one, while in 14 insulators without moments, half of 62 measured slopes, all under 10 cm⁻¹ per GPa, were met within 0.4."}, "notes": ["A Grüneisen parameter is −d ln ν/d ln V, and a slope is that times the frequency over the bulk modulus, both at zero pressure and 0 K.", "Under 50 cm⁻¹ neither a Grüneisen parameter nor a slope counts as a value, since a small error in the forces can change them much.", "In our tests, two codes' Grüneisen parameters differed by up to 0.15 for lines above 170 cm⁻¹, and mostly by up to 0.4 for those from 90 to 150, and none under 90 was compared. For a line near 90 cm⁻¹ that pressure softens fast, they were −5.9 and −4.4.", "In our tests on 20 non-magnetic metals in r²SCAN, 1.5 times the k-points along each axis changed the highest line's Grüneisen parameter by 3% or less in 18, and by 10 and 14% in the other two.", "The k-points can move a metal's low modes far: in our tests a denser mesh raised one by half in one metal, and made a large imaginary one real in another.", "Wavevectors q are in the reciprocal axes of the conventional cell.", "The values leave out spin–orbit coupling."], "caution": "Some of these results are doubtful; see the notes after them.", "structure": {"origin_choice": 2, "cell": {"a": 4.379, "c": 10.595}, "sites": [["La", "2c", 0.25, 0.25, 0.2334], ["Pt", "2a", 0.75, 0.25, 0], ["Pt", "2c", 0.25, 0.25, 0.6608], ["Sn", "2b", 0.75, 0.25, 0.5], ["Si", "2c", 0.25, 0.25, 0.8853]], "relaxed_in": "r²SCAN", "starting_structure": "a calculated one from the Open Quantum Materials Database"}, "values": {"highest_mode_slope_cm-1_per_GPa": 6.5, "highest_mode_gruneisen_parameter": 2.31, "least_gruneisen_parameter_of_modes_from_50_cm-1": 1.8, "modes": [{"frequency_cm-1": 18, "symmetry": "Eg", "allowed_in": "Raman", "gruneisen_parameter": null, "slope_cm-1_per_GPa": null, "kinetic_energy_and_motion": "Pt 95%"}, {"frequency_cm-1": 60, "symmetry": "Eu", "allowed_in": "infrared", "gruneisen_parameter": 1.8, "slope_cm-1_per_GPa": 0.8, "kinetic_energy_and_motion": "Pt 76%, Sn 20%"}, {"frequency_cm-1": 64, "symmetry": "Eg", "allowed_in": "Raman", "gruneisen_parameter": 2.2, "slope_cm-1_per_GPa": 1.1, "kinetic_energy_and_motion": "Pt 87%"}, {"frequency_cm-1": 74, "symmetry": "B1g", "allowed_in": "Raman", "gruneisen_parameter": 2.9, "slope_cm-1_per_GPa": 1.7, "kinetic_energy_and_motion": "Pt 100%"}, {"frequency_cm-1": 85, "symmetry": "Eg", "allowed_in": "Raman", "gruneisen_parameter": 3.0, "slope_cm-1_per_GPa": 2.0, "kinetic_energy_and_motion": "La 91%"}, {"frequency_cm-1": 97, "symmetry": "Eu", "allowed_in": "infrared", "gruneisen_parameter": 3.1, "slope_cm-1_per_GPa": 2.3, "kinetic_energy_and_motion": "La 75%, Pt 21%"}, {"frequency_cm-1": 97, "symmetry": "A1g", "allowed_in": "Raman", "gruneisen_parameter": 2.6, "slope_cm-1_per_GPa": 1.9, "kinetic_energy_and_motion": "Pt 97%"}, {"frequency_cm-1": 111, "symmetry": "A1g", "allowed_in": "Raman", "gruneisen_parameter": 1.8, "slope_cm-1_per_GPa": 1.6, "kinetic_energy_and_motion": "La 100%"}, {"frequency_cm-1": 112, "symmetry": "A2u", "allowed_in": "infrared", "gruneisen_parameter": 1.8, "slope_cm-1_per_GPa": 1.5, "kinetic_energy_and_motion": "Pt 77%, Sn 15%"}, {"frequency_cm-1": 113, "symmetry": "A2u", "allowed_in": "infrared", "gruneisen_parameter": 2.4, "slope_cm-1_per_GPa": 2.1, "kinetic_energy_and_motion": "La 55%, Pt 34%"}, {"frequency_cm-1": 116, "symmetry": "B1g", "allowed_in": "Raman", "gruneisen_parameter": 2.1, "slope_cm-1_per_GPa": 1.9, "kinetic_energy_and_motion": "Sn 100%"}, {"frequency_cm-1": 124, "symmetry": "Eu", "allowed_in": "infrared", "gruneisen_parameter": 2.3, "slope_cm-1_per_GPa": 2.2, "kinetic_energy_and_motion": "Sn 60%, Pt 40%"}, {"frequency_cm-1": 159, "symmetry": "A2u", "allowed_in": "infrared", "gruneisen_parameter": 2.1, "slope_cm-1_per_GPa": 2.6, "kinetic_energy_and_motion": "Sn 58%, Pt 26%, La 17%"}, {"frequency_cm-1": 182, "symmetry": "Eg", "allowed_in": "Raman", "gruneisen_parameter": 2.14, "slope_cm-1_per_GPa": 3.0, "kinetic_energy_and_motion": "Sn 89%"}, {"frequency_cm-1": 256, "symmetry": "Eu", "allowed_in": "infrared", "gruneisen_parameter": 2.28, "slope_cm-1_per_GPa": 4.5, "kinetic_energy_and_motion": "Si 93%; stretches Pt–Si"}, {"frequency_cm-1": 278, "symmetry": "Eg", "allowed_in": "Raman", "gruneisen_parameter": 1.99, "slope_cm-1_per_GPa": 4.2, "kinetic_energy_and_motion": "Si 94%; stretches Pt–Si"}, {"frequency_cm-1": 348, "symmetry": "A2u", "allowed_in": "infrared", "gruneisen_parameter": 2.14, "slope_cm-1_per_GPa": 5.7, "kinetic_energy_and_motion": "Si 95%; stretches Pt–Si"}, {"frequency_cm-1": 371, "symmetry": "A1g", "allowed_in": "Raman", "gruneisen_parameter": 2.31, "slope_cm-1_per_GPa": 6.5, "kinetic_energy_and_motion": "Si 97%; stretches Pt–Si"}], "bulk_modulus_GPa": 131, "percent_change_of_axes_for_1_percent_of_volume": {"a": 0.42, "c": 0.16}}, "ground_state": {"method": "r²SCAN", "program": "dft", "energy_above_hull_meV_per_atom": 0, "magnetic_order": "none"}, "notes_on_the_results": {"notes": ["The line at 18 cm⁻¹ would turn imaginary within the range of volume, so its slope holds only close to the relaxed crystal.", "If it's really a metal, free electrons largely hide the infrared lines.", "The lowest frequency is too near zero to tell whether the crystal would distort, since for such a vibration a real one under 20 cm⁻¹ can't be told from an imaginary one.", "Its harmonic spectrum, by frozen waves, has a mode of 53i cm⁻¹ at q = (1/4, 1/4, 0), so the crystal may distort at 0 K, and all of this is for the undistorted structure."]}, "run_times": {"this_property": ["r²SCAN relaxation in a fixed cell, 5 runs (10 atoms, 432 k-points): from 6 s (3 steps) to 11 s (4 steps) on 16 vCPUs (AMD EPYC), summing to 41 s.", "r²SCAN DFPT Γ-point phonons with their ground state, 3 runs (10 atoms, 432 k-points): 3.5 to 4.7 min each on 16 vCPUs (AMD EPYC), summing to 12 min.", "Together these used 3.3 vCPU-hours."]}}